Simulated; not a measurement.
{"formula": "Y5NS5", "space_group": "C2/m", "property": "electric field gradients and quadrupole couplings", "method": {"name": "r²SCAN", "program": "dft", "known_error": "In our tests on 74 crystals, 83 quadrupole couplings of various elements lay typically 10% from the measured ones, and within 25% four times in five, though small ones can be far off."}, "notes": ["The gradients are for atoms at rest. Vzz is the tensor's principal value of largest size. A coupling is the size of eQVzz/h, for the isotope's tabulated quadrupole moment Q (Stone, IAEA, INDC(NDS)-0833, 2021). A site's number counts its element's sites in the structure's order."], "caution": "Some of these results are doubtful; see the notes after them.", "structure": {"cell": {"a": 12.162, "b": 5.422, "c": 7.582, "beta": 108.52}, "sites": [["Y", "2a", 0, 0, 0], ["Y", "4i", 0.3451, 0, 0.6853], ["Y", "4i", 0.3513, 0, 0.1589], ["N", "2b", 0, 0.5, 0], ["S", "2d", 0, 0.5, 0.5], ["S", "4i", 0.1675, 0, 0.8343], ["S", "4i", 0.1743, 0, 0.331]], "relaxed_in": "r²SCAN", "starting_structure": "a calculated one from the Alexandria database"}, "values": {"sites": {"Y1": {"Vzz_1e21_V_per_m2": 2.32, "asymmetry": 0.52}, "Y2": {"Vzz_1e21_V_per_m2": 0.25, "asymmetry": 0.67}, "Y3": {"Vzz_1e21_V_per_m2": 3.02, "asymmetry": 0.09}, "N": {"Vzz_1e21_V_per_m2": 1.85, "asymmetry": 0.51, "Vzz_axis": "along b (towards a neighbouring Y)", "isotope": "14N", "quadrupole_coupling_size_MHz": 0.914, "highest_NQR_line_MHz": 0.801}, "S1": {"Vzz_1e21_V_per_m2": 1.91, "asymmetry": 0.98, "isotope": "33S", "quadrupole_coupling_size_MHz": 3.21, "highest_NQR_line_MHz": 1.84}, "S2": {"Vzz_1e21_V_per_m2": -1.47, "asymmetry": 0.04, "isotope": "33S", "quadrupole_coupling_size_MHz": 2.47, "highest_NQR_line_MHz": 1.23}, "S3": {"Vzz_1e21_V_per_m2": -0.86, "asymmetry": 0.82, "isotope": "33S", "quadrupole_coupling_size_MHz": 1.44, "highest_NQR_line_MHz": 0.797}}}, "ground_state": {"method": "r²SCAN", "program": "dft", "energy_above_hull_meV_per_atom": 68, "magnetic_order": "none"}, "notes_on_the_results": {"notes": ["By Löwdin's projections, N's p orbital along the axis of Vzz holds 1.38 electrons, and the two across it 1.44 each on average. These counts move charge from anions to cations, so they compare only between sites with like neighbours, and to about 0.03 electron. In our tests an imbalance of under 0.2 electron followed the gradient poorly.", "At Y1, Y2, Y3, S1, S2 and S3, a coarser mesh of k-points may change the gradient by up to a quarter, or by 0.04 × 10²¹ V/m² where it is small.", "Where the asymmetry is near 1, Vzz's sign and axis say little."]}, "run_times": {"this_property": ["r²SCAN single point with electric field gradients, 2 runs (11 atoms): 7 s (432 k-points) and 9 s (972 k-points) on 16 vCPUs (AMD EPYC).", "r²SCAN single point (11 atoms, 432 k-points): 28 s on 16 vCPUs (Intel Xeon).", "Together these used 12 vCPU-minutes."]}}